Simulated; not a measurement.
{"film": "Ru", "face": "Ru(0001)", "precursor": "Ru(tmm)(CO)3", "co_reactants": ["NH3"], "abbreviations": {"tmm": "trimethylenemethane, C4H6"}, "about": "A calculated cycle of thermal atomic layer deposition (ALD), in growth on one face of the film itself, so it says nothing of nucleation on another material. Its values are calculated, and use a measurement only where they say so. The precursor and the process may never have been tried, and volatility wasn't calculated. * marks an adsorbed species, (g) a gas and (s) a solid. Formulas show which atoms are joined, and no multiple bonds.", "caveat": "In rev-vdW-DF2's tests of this slab with Cl, CO and an adatom, a finer k-mesh than the energies' moved an energy of adsorption by up to 0.01 eV (0.5%), a wider cell (where the site was the same) by 0.01 eV (0.6%), and more held layers by 0.07 eV (3.3%), where the percentages are of those energies' mean size.", "series": ["Thermal ALD on Ru(0001) with NH3, in which the metal's precursor changes", "Thermal ALD on Ru(0001) from Ru(tmm)(CO)3, in which the co-reactant changes", "Thermal ALD from Ru(tmm)(CO)3 and NH3, in which the film or its face changes"], "conditions": "Ru(tmm)(CO)3 at 10 Pa for 2 s, then NH3 at 100 Pa for 10 s, each followed by 5 s in vacuum.", "method": {"slab": "The slab was cut from the crystal at rev-vdW-DF2's lattice (a = 2.711, c = 4.276 Å), and is 6.4 Å thick, with its lowest 50% of atoms held.", "dft": "Plane-wave PAW DFT in our DFT code. Each adsorbed fragment and each step was calculated alone on a slab about 11 to 14 Å wide. Learned potentials proposed poses and paths, and rev-vdW-DF2 gave the structures and the adsorbates' harmonic vibrations. r²SCAN+rVV10, optB88-vdW and RPBE are single points on those. optB88-vdW is close kin to rev-vdW-DF2, so their agreement shows little. RPBE has no dispersion, and can leave a molecule unbound on those structures, which acts as a false barrier to its landing, so its kinetics means little for bulky precursors.", "network": "The steps were listed by rule: the loss of each ligand, the scissions of small fragments, chosen transfers of H and of ligands, and the ways to volatile products. A step outside that list may be faster. A metal complex or silane that any of our cycles doses is taken only in the pose in which it lands, even where a step makes it on the face. Some have a form that is lower by 0.2 to about 2 eV, so such a step can be far too slow. A larger ligand breaks down only by the one or two routes that a rough search with the learned potential PET-MAD found easiest, and takes H in one order. That choice matters: for one Ru precursor, adding other cycles' carbon fragments cut the growth 7 to 600 times, and the precursor's own deposition thousands of times.", "rates": "Harmonic transition-state theory, on the adsorbates' own modes less a saddle's lowest, with those under 50 cm⁻¹ raised to that, and ideal gases with their full entropy. There's no tunnelling, and equivalent paths count once. Diffusion and a molecule's landing in its adsorbed state are assumed to have no barrier. An atom joins or leaves a solid, with no barrier, as a bare adatom. On a flat face a lone one usually lies well above the solid, so the last ligand may leave more easily at a real step or island. A metal atom can also do so with one of the face's O, as at a kink, and in a further run with one halogen. Either can give etching, which may or may not be real. Where DFT's layers of a compound film's own elements, or of Al or Zn, gather into islands, atoms also pass straight between those and the solids, which can speed etching as well as growth, though a step's values are a lone adatom's. Other atoms first have to leave theirs.", "simulation": "Our own mean-field rate equations, with 15 sites a nm² and nothing fitted to measurements, ran from the clean face for up to 100 cycles. Residues can go on building up for thousands, so even a growth that isn't marked as still changing may later fall, or stop. By-products never return, one with a metal, Si or B but no C or H leaves no faster than its vapour pressure in that functional allows (where it isn't also a reactant, and the calculated solids and 100 Pa of O2 can make it up; RPBE's is often many powers of ten above the others', and can give false etching), and the face keeps its structure. In a cycle, residues stay on top and block the face, and a solid that their chemical potentials favour is only noted. The precursor was also run by itself, on the steps that all its cycles on this face share, and once more with its metal's carbides, nitrides, oxides and phosphides free to grow and one atomic layer of the film within reach. Any carbon of its own can also become graphite, with no barrier, in a third such run, and in no other. In those three its own O, and its N except on a nitride, are crowded as its other fragments are. No other solid has a surface of its own, so the model can miss the growth of an oxide that ends a real window. The cycles ended sooner only where they repeated exactly, or were very slow to integrate. Any others are marked as still changing if their deposit varied by over 5% plus 0.005 atoms a nm² in the last 30, unless they swing. A swing's mean can depend on the time steps. Bare foreign adatoms that are under 1e-20 a site name no solid, unless the face also holds islands of them, or bare carbon chains.", "crowding": "A fragment's binding weakens as in DFT's layers of it, or of one with the same two or more atoms other than H, and steeply beyond the densest, which a small cell can make too sharp for a large ligand. Any other, and NH3, is raised by the layer's spreading pressure times its van der Waals footprint, and if it's volatile by at most its binding. Any attraction in DFT's layers is left out, unless single atoms gather into islands. A gas with a calculated vapour pressure counts as volatile above 1e-4 Pa, a sharp switch that can itself start or stop the growth. Only this cycle's own layers lend their curves, so another cycle on this face may crowd the same fragment differently. A molecule that may lie on top of the layer takes almost no room, so one that evaporates slowly can pile up past a layer. A metal complex's saddle is raised as its reactants are, and any other by the mean of its two sides. There are no hydrogen bonds between unlike species, so NH3 and H2O are hindered too much. In 5678 of our rev-vdW-DF2 calculations of a fragment or a saddle in a layer of another, made after this rule was chosen, the mean rise was 0.52 eV, and 0.80 eV by this rule, whose mean error was 0.50 eV (77% of the rises' mean size). 40% of those layers were of O, CO, Cl or F, and 75% on pure metals. A full layer can jam, since a step's products need their whole size in it, which can give a false lack of growth. Growth can be very sensitive to those sizes: making one residue 7% smaller cut one cycle's a hundredfold, and giving fragments that differ only in H their own sizes, in place of one, moved some onsets by over 200 K, in several functionals alike. The model also assumes that H crowds only H, that bare metal atoms crowd only each other, that a co-reactant's own O, N, halogen, Si, B, Al or Zn species crowd only each other (but for O beside a halide or oxide precursor), and that all the rest crowd each other. In DFT's layers those groups do crowd each other. The assumption stands in for a real layer's defects and for reactions on top of it, so the groups' amounts can add up to more than a real face holds. One further run has a single group. Where a layer was calculated in two cells, and its lone fragment binds more strongly in the wider one than in the narrower, that gain is left out, as is any smaller repulsion."}, "checks_against_measurements": ["This model missed our pass mark against published processes (70% of each outcome right, and temperatures within 50 K, better than guessing their median and 75% in order). So did an earlier version, whose cases guided its changes. It ran at its own doses, on flat faces, and is fitted to no case, but wasn't built blind to any. Growth counted, self-limited or not, at any temperature that the paper tried, unless one foreign solid stayed favoured. The figures are rev-vdW-DF2's. Its new cases are too few for a pass. Of 6 processes that grew the metal, it grew it in 3, but all of those are just old cases with one more dose. In 6 that grew an oxide or a nitride, it grew no metal, but nothing else either. For 7 precursors, its temperatures of decomposition were a mean 219 K from the published ones (42% of the absolute temperature; +162 K with its sign), or 120 K (23%; +40 K) if their carbon can become graphite, against 85 K for guessing their median. Many of the published ones are only upper bounds, and one is disputed. On the old cases, which are no test of the changes, it grew the metal in 19 of the 24 that did (RPBE in 4, and rev-vdW-DF2 in 2 if every adsorbate crowds every other), and wrongly in 3 of the 11 that didn't. It was off by 78 K (16%; +58 K) in 18 lowest reported temperatures of growth, against 47 K for guessing, and by 267 K (50%; +255 K) in 8 of decomposition, or 126 K (24%; +37 K) with graphite, against 86 K. Temperatures outside 50 to 650 °C count as those ends, and without graphite 9 of the 15 precursors didn't decompose below 650 °C. Most of the processes that grew the metal burn the ligands of Ru, Rh or Ir, and none confirms the model's growth from a chloride, or of a silicide or an aluminide.", "Against the tabulated enthalpies of 26 whole reactions of 12 precursors (halides, carbonyls and RuO₄), for each molecule of precursor, the mean absolute error was 1.57 eV (47% of the mean size) in rev-vdW-DF2, 1.59 (47%) in r²SCAN+rVV10, 1.94 (57%) in optB88-vdW and 1.76 (52%) in RPBE. Every one was too far uphill in every method, so the methods' spread doesn't show this error. VASP repeated three of them in all but RPBE, and was a further 0.05 to 0.36 eV uphill (2% to 13% of the error). In rev-vdW-DF2, 93 differences between them of over 0.3 eV (5.1 on average) were 15% off, and 95% had the right sign. So rev-vdW-DF2 missed our pass mark (0.5 eV and 15%). For 3 that burn two precursors' ligands, the mean absolute error was 5.53 eV (8.9% of the mean size) in rev-vdW-DF2, 4.46 (7.1%) in r²SCAN+rVV10, 5.67 (9.1%) in optB88-vdW and 4.88 (7.8%) in RPBE. So rev-vdW-DF2 missed our pass mark (the same).", "Against 15 barriers of small molecules on Ru, Rh, Ir and NiAl, derived from measurements (three are those of functionals that match molecular beams, one of them RPBE), the mean absolute error was 0.41 eV (46% of the mean size) in rev-vdW-DF2, 0.50 (55%) in r²SCAN+rVV10, 0.35 (39%) in optB88-vdW and 0.16 (18%) in RPBE. On average rev-vdW-DF2 put the 7 from the gas 0.56 eV (77%) too low, the 5 splittings on the surface 0.29 eV (31%) too low and the 3 recombinations 0.28 eV (22%) too high. In rev-vdW-DF2, 29 differences between them of over 0.2 eV (0.87 on average) were 58% off, and 86% had the right sign. So rev-vdW-DF2 missed our pass mark (0.2 eV and 25%, with differences under 50% off and 85% right in sign). RPBE met it. Trends between faces are barely tested. No measured case had a halogen, a precursor or a large ligand, or was on Mo or a silicide.", "Against 9 binding energies of H, O and small molecules on Ru, Rh and Ir, derived from measurements, the mean absolute error was 0.33 eV (29% of the mean size) in rev-vdW-DF2, 0.49 (43%) in r²SCAN+rVV10, 0.33 (29%) in optB88-vdW and 0.29 (25%) in RPBE. In rev-vdW-DF2, all of them were too strong. RPBE's error is mostly that of NH₃ and two alkanes, which it binds too weakly or not at all. In rev-vdW-DF2, 7 differences between them of over 0.2 eV (0.61 on average) were 25% off, and 100% had the right sign. So rev-vdW-DF2 missed our pass mark (0.2 eV and 25%, with differences under 50% off and 85% right in sign). Trends between faces are barely tested. No measured case had a halogen, a precursor or a large ligand, or was on Mo or a compound."], "this_network": {"fragments": 70, "steps": {"with a saddle": 103, "with no saddle on their lowest proposed path": 2, "with an estimated top": 2}, "layers": 17}, "how_steps_are_given": "Each functional's list is the reaction energy and the barrier (electronic, in eV), and log10 of the rate constant per second at 200, 300 and 400 °C. All are for the bare face, and count from reactants that lie apart, so crowding changes them. A rate is the constant times each reactant's coverage, and a landing's is for one site at its dose's pressure. The bonds and the prefactor are rev-vdW-DF2's, and the prefactor goes with the electronic barrier at 300 °C. The lists of fastest steps rank only scissions, chosen transfers and desorption, and not additions or most other reverse steps, which may be faster.", "cycle": {"simulation": "rev-vdW-DF2's at 375 °C", "outcome": "self-limited growth, with solid C favoured", "its last cycle's balance for each Ru atom, to two figures, without traces but with side reactions, which an endless supply of gas can make huge": "Ru(tmm)(CO)3(g) + 2.9 NH3(g) → Ru(s) + 0.55 C2H2(g) + 2.9 HCN(g) + 3 CO(g) + 5.4 H2(g)", "route": "One closed route along that cycle's net flows, for one unit of Ru. Others run beside it, so its net reaction needn't be the balance.", "net": {"reaction": "Ru(tmm)(CO)3(g) + 4 NH3(g) → Ru(s) + 4 HCN(g) + 3 CO(g) + 7 H2(g)", "electronic energy, and free energy at 200, 300 and 400 °C with each gas at 1 bar, in eV": {"rev-vdW-DF2": [10.83, 3.24, 2.02, 0.79], "r²SCAN+rVV10": [12.01, 4.43, 3.21, 1.98], "optB88-vdW": [10.34, 2.76, 1.54, 0.31], "RPBE": [10.16, 2.57, 1.35, 0.12]}, "agreement": "The functionals agree on the sign at 300 °C, where they differ by up to 1.86 eV, or 92% of its mean size.", "by_other_methods": {"about": "Enthalpy at 298 K, partly from measurement. The gases and the solid's free atoms are in each method, in Gaussians, with rev-vdW-DF2's vibrations. The atoms condense by their elements' measured enthalpies of sublimation (CRC Handbook, 2000), and a compound forms from its elements in rev-vdW-DF2. It has no spin–orbit coupling, whose lowering of a heavy atom would put deposition further downhill. No rate or simulation uses it. Against the tabulated enthalpies of 12 reductions of gaseous halides and oxides by H₂, the mean absolute error was 0.46 eV (20% of the mean size) in ωB97M-V, 0.55 (23%) in ωB97M(2) and 0.35 (15%) in CCSD(T). So ωB97M-V missed our pass mark (0.5 eV and 15%). On the 26 reactions by which the slabs' methods were checked, the mean absolute error was 0.72 eV (21% of the mean size) in ωB97M-V, 0.85 (25%) in ωB97M(2) and 0.32 (9.4%) in CCSD(T). On the 3 that burn ligands, the mean absolute error was 1.68 eV (2.7% of the mean size) in ωB97M-V, 1.68 (2.7%) in ωB97M(2) and 0.32 (2.1%) in CCSD(T) (on the 1 that gave a value). No scored case had Rh or Ir.", "enthalpy_at_25_°C_eV": {"CCSD(T)": 7.98, "ωB97M-V": 8.01, "ωB97M(2)": 8.58}}}, "doses": [{"dose": "Ru(tmm)(CO)3", "sum": "Ru(tmm)(CO)3(g) → Ru(s) + CH2CC* + 3 CO(g) + 7/4 H2(g) + 1/2 CHC*", "steps": [{"step": "Ru(tmm)(CO)3(g) → Ru(tmm)(CO)3*", "rev-vdW-DF2": [-3.4, 0.0, 3.7, 3.7, 3.6], "r²SCAN+rVV10": [-4.0, 0.0, 3.7, 3.7, 3.6], "optB88-vdW": [-3.22, 0.0, 3.7, 3.7, 3.6], "RPBE": [-1.07, 0.0, 3.7, 3.7, 3.6]}, {"step": "Ru(tmm)(CO)3* → Ru(CH2C(CH)CH2)(CO)3* + H*", "rev-vdW-DF2": [-0.92, 0.36, 10.1, 10.5, 10.9], "r²SCAN+rVV10": [-1.0, 0.38, 9.9, 10.4, 10.8], "optB88-vdW": [-0.76, 0.49, 8.8, 9.5, 10.0], "RPBE": [-0.58, 0.59, 7.6, 8.5, 9.2], "bonds_at_the_saddle": "C–H 1.55 Å", "log10_prefactor": 13.7}, {"step": "Ru(CH2C(CH)CH2)(CO)3* → Ru(CO)3* + CH2C(CH)CH2*", "note": "Its top isn't a converged saddle, but is held where a learned potential's was.", "rev-vdW-DF2": [-0.03, 0.51, 7.8, 8.9, 9.6], "r²SCAN+rVV10": [-0.03, 0.59, 7.0, 8.2, 9.0], "optB88-vdW": [-0.05, 0.41, 8.9, 9.8, 10.4], "RPBE": [-0.11, 0.17, 11.4, 11.8, 12.1], "log10_prefactor": 13.4}, {"step": "Ru(CO)3* → Ru(CO)2* + CO*", "note": "Its top isn't a converged saddle, but is held where a learned potential's was.", "rev-vdW-DF2": [-0.11, 0.21, 11.0, 11.3, 11.6], "r²SCAN+rVV10": [-0.18, 0.24, 10.7, 11.1, 11.4], "optB88-vdW": [-0.08, 0.23, 10.8, 11.2, 11.5], "RPBE": [-0.05, 0.26, 10.4, 10.9, 11.2], "log10_prefactor": 13.2}, {"step": "CH2C(CH)CH2* → CH2C(C)CH2* + H*", "rev-vdW-DF2": [-0.33, 0.27, 11.1, 11.5, 11.8], "r²SCAN+rVV10": [-0.38, 0.26, 11.2, 11.6, 11.8], "optB88-vdW": [-0.29, 0.3, 10.7, 11.2, 11.5], "RPBE": [-0.29, 0.3, 10.7, 11.2, 11.5], "bonds_at_the_saddle": "C–H 1.59 Å", "log10_prefactor": 13.8}, {"step": "CH2C(C)CH2* → CH2C(C)CH* + H*", "rev-vdW-DF2": [0.1, 0.64, 7.6, 8.6, 9.3], "r²SCAN+rVV10": [0.06, 0.63, 7.7, 8.7, 9.4], "optB88-vdW": [0.21, 0.74, 6.5, 7.7, 8.5], "RPBE": [0.19, 0.72, 6.8, 7.9, 8.7], "bonds_at_the_saddle": "C–H 1.65 Å", "log10_prefactor": 14.2}, {"step": "CH2C(C)CH* → CH2CC* + CH*", "times": "1/2", "rev-vdW-DF2": [-0.5, 0.8, 5.6, 7.0, 8.0], "r²SCAN+rVV10": [-0.6, 0.85, 5.0, 6.5, 7.6], "optB88-vdW": [-0.48, 0.77, 5.9, 7.2, 8.2], "RPBE": [-0.49, 0.66, 7.0, 8.2, 9.0], "bonds_at_the_saddle": "C–C 1.87 Å", "log10_prefactor": 14.0}, {"step": "CH2C(C)CH* → CH2C(C)C* + H*", "times": "1/2", "rev-vdW-DF2": [0.2, 0.74, 6.7, 7.8, 8.6], "r²SCAN+rVV10": [0.14, 0.72, 6.9, 8.0, 8.8], "optB88-vdW": [0.31, 0.85, 5.5, 6.8, 7.8], "RPBE": [0.33, 0.88, 5.2, 6.6, 7.6], "bonds_at_the_saddle": "C–H 1.65 Å", "log10_prefactor": 14.3}, {"step": "Ru(CO)2* → Ru(CO)* + CO*", "rev-vdW-DF2": [0.18, 0.41, 9.1, 9.9, 10.5], "r²SCAN+rVV10": [0.25, 0.51, 8.0, 9.0, 9.7], "optB88-vdW": [0.07, 0.33, 10.0, 10.6, 11.1], "RPBE": [-0.23, 0.13, 12.1, 12.4, 12.6], "bonds_at_the_saddle": "Ru–O 3.27 Å", "log10_prefactor": 13.5}, {"step": "CH2C(C)C* → CH2CC* + C*", "times": "1/2", "rev-vdW-DF2": [-0.64, 0.5, 8.3, 9.3, 9.9], "r²SCAN+rVV10": [-0.77, 0.55, 7.8, 8.8, 9.5], "optB88-vdW": [-0.68, 0.42, 9.2, 10.0, 10.5], "RPBE": [-0.7, 0.29, 10.6, 11.1, 11.5], "bonds_at_the_saddle": "C–C 1.89 Å", "log10_prefactor": 13.7}, {"step": "Ru(CO)* → Ru* + CO*", "rev-vdW-DF2": [-0.19, 0.27, 10.0, 10.5, 10.9], "r²SCAN+rVV10": [-0.21, 0.27, 9.9, 10.5, 10.8], "optB88-vdW": [-0.22, 0.26, 10.1, 10.5, 10.9], "RPBE": [-0.22, 0.31, 9.6, 10.2, 10.6], "bonds_at_the_saddle": "Ru–C 2.84 Å", "log10_prefactor": 12.9}, {"step": "CO* → CO(g)", "times": "3", "rev-vdW-DF2": [2.03, 2.03, -5.3, -1.7, 0.8], "r²SCAN+rVV10": [2.22, 2.22, -7.3, -3.4, -0.6], "optB88-vdW": [1.99, 1.99, -4.8, -1.3, 1.1], "RPBE": [1.65, 1.65, -1.2, 1.7, 3.7], "log10_prefactor": 16.2}, {"step": "CH* + C* → CHC*", "times": "1/2", "rev-vdW-DF2": [0.3, 1.35, -1.4, 1.1, 2.9], "r²SCAN+rVV10": [0.41, 1.48, -2.8, 0.0, 1.9], "optB88-vdW": [0.32, 1.36, -1.5, 1.1, 2.8], "RPBE": [0.26, 1.31, -0.9, 1.5, 3.2], "bonds_at_the_saddle": "C–C 2.12 Å", "log10_prefactor": 13.0}, {"step": "2 H* → H2*, with no saddle by assumption", "times": "7/4", "note": "Many starts of H2* fell apart as they relaxed on the learned potential PET-MAD, so the simulation lets it split and rejoin with no saddle, beside any path that has one. DFT didn't test that.", "reaction_energy_eV": {"rev-vdW-DF2": 0.71, "r²SCAN+rVV10": 0.77, "optB88-vdW": 0.67, "RPBE": 0.66}}, {"step": "H2* → H2(g)", "times": "7/4", "rev-vdW-DF2": [0.52, 0.52, 9.1, 9.9, 10.5], "r²SCAN+rVV10": [0.69, 0.69, 7.3, 8.5, 9.3], "optB88-vdW": [0.44, 0.44, 9.9, 10.6, 11.1], "RPBE": [0.28, 0.28, 11.6, 12.0, 12.3], "log10_prefactor": 14.5}, {"step": "Ru* → Ru(s)", "reaction_energy_eV": {"rev-vdW-DF2": -1.34, "r²SCAN+rVV10": -1.37, "optB88-vdW": -1.26, "RPBE": -1.24}}]}, {"dose": "NH3", "sum": "CH2CC* + 4 NH3(g) + 1/2 CHC* → 4 HCN(g) + 21/4 H2(g)", "steps": [{"step": "CH2CC* → CH2C* + C*", "rev-vdW-DF2": [-0.57, 1.02, 2.2, 4.1, 5.4], "r²SCAN+rVV10": [-0.69, 1.01, 2.3, 4.1, 5.4], "optB88-vdW": [-0.57, 1.03, 2.1, 4.0, 5.3], "RPBE": [-0.53, 1.03, 2.1, 4.0, 5.3], "bonds_at_the_saddle": "C–C 2.02 Å", "log10_prefactor": 13.1}, {"step": "CH2C* → CHC* + H*", "rev-vdW-DF2": [-0.1, 0.81, 6.2, 7.5, 8.4], "r²SCAN+rVV10": [-0.18, 0.77, 6.6, 7.8, 8.7], "optB88-vdW": [0.03, 0.94, 4.8, 6.3, 7.4], "RPBE": [0.05, 0.93, 4.9, 6.4, 7.4], "bonds_at_the_saddle": "C–H 1.48 Å", "log10_prefactor": 14.6}, {"step": "NH3(g) → NH3*", "times": "4", "rev-vdW-DF2": [-1.19, 0.0, 5.3, 5.2, 5.2], "r²SCAN+rVV10": [-1.3, 0.0, 5.3, 5.2, 5.2], "optB88-vdW": [-1.17, 0.0, 5.3, 5.2, 5.2], "RPBE": [-0.64, 0.0, 5.3, 5.2, 5.2]}, {"step": "CHC* → CH* + C*", "times": "3/2", "rev-vdW-DF2": [-0.3, 1.04, 2.1, 3.9, 5.3], "r²SCAN+rVV10": [-0.41, 1.07, 1.8, 3.7, 5.1], "optB88-vdW": [-0.32, 1.03, 2.2, 4.0, 5.4], "RPBE": [-0.26, 1.05, 2.0, 3.9, 5.2], "bonds_at_the_saddle": "C–C 2.12 Å", "log10_prefactor": 13.1}, {"step": "CH* → C* + H*", "times": "3/2", "rev-vdW-DF2": [0.05, 0.84, 5.2, 6.6, 7.6], "r²SCAN+rVV10": [-0.04, 0.82, 5.4, 6.8, 7.8], "optB88-vdW": [0.11, 0.9, 4.6, 6.1, 7.2], "RPBE": [0.12, 0.9, 4.7, 6.2, 7.2], "bonds_at_the_saddle": "C–H 1.62 Å", "log10_prefactor": 14.1}, {"step": "NH3* + N* → NH2* + NH*", "times": "4", "rev-vdW-DF2": [0.0, 1.21, 0.8, 2.8, 4.2], "r²SCAN+rVV10": [0.01, 1.29, 0.1, 2.2, 3.6], "optB88-vdW": [0.01, 1.22, 0.8, 2.8, 4.2], "RPBE": [0.14, 1.29, 0.0, 2.1, 3.6], "bonds_at_the_saddle": "N–H 1.17 Å, N–H 1.58 Å", "log10_prefactor": 13.5}, {"step": "NH2* → NH* + H*", "times": "4", "rev-vdW-DF2": [-0.68, 0.69, 7.2, 8.2, 9.0], "r²SCAN+rVV10": [-0.77, 0.69, 7.2, 8.2, 9.0], "optB88-vdW": [-0.62, 0.75, 6.6, 7.7, 8.5], "RPBE": [-0.55, 0.79, 6.1, 7.3, 8.2], "bonds_at_the_saddle": "N–H 1.36 Å", "log10_prefactor": 14.3}, {"step": "NH* → H* + N*", "times": "8", "rev-vdW-DF2": [-0.18, 1.07, 3.3, 5.1, 6.3], "r²SCAN+rVV10": [-0.25, 1.1, 3.0, 4.8, 6.1], "optB88-vdW": [-0.13, 1.12, 2.9, 4.7, 6.0], "RPBE": [-0.15, 1.09, 3.2, 5.0, 6.2], "bonds_at_the_saddle": "N–H 1.44 Å", "log10_prefactor": 14.5}, {"step": "C* + N* → CN*", "times": "4", "rev-vdW-DF2": [0.95, 2.32, -10.8, -6.6, -3.6], "r²SCAN+rVV10": [1.06, 2.52, -13.0, -8.4, -5.1], "optB88-vdW": [0.9, 2.32, -10.9, -6.6, -3.6], "RPBE": [0.79, 2.24, -10.0, -5.8, -2.9], "bonds_at_the_saddle": "C–N 1.90 Å", "log10_prefactor": 13.8}, {"step": "CN* + H* → HCN*", "times": "4", "rev-vdW-DF2": [0.1, 0.85, 4.3, 5.9, 7.0], "r²SCAN+rVV10": [0.2, 0.9, 3.7, 5.4, 6.6], "optB88-vdW": [0.11, 0.86, 4.2, 5.8, 6.9], "RPBE": [0.16, 0.84, 4.4, 6.0, 7.1], "bonds_at_the_saddle": "C–H 1.47 Å", "log10_prefactor": 13.4}, {"step": "HCN* → HCN(g)", "times": "4", "rev-vdW-DF2": [2.05, 2.05, -4.6, -0.9, 1.7], "r²SCAN+rVV10": [2.3, 2.3, -7.3, -3.1, -0.2], "optB88-vdW": [1.86, 1.86, -2.7, 0.7, 3.1], "RPBE": [1.21, 1.21, 4.3, 6.4, 8.0], "log10_prefactor": 17.1}, {"step": "2 H* → H2*, with no saddle by assumption", "times": "21/4", "values": "as above"}, {"step": "H2* → H2(g)", "times": "21/4", "values": "as above"}]}]}, "competing_reactions": {"fastest_steps_of_each_reactant_and_ligand": {"Ru(tmm)(CO)3*": [{"step": "Ru(tmm)(CO)3* → Ru(CH2C(CH)CH2)(CO)3* + H*", "values": "as above"}, {"step": "Ru(tmm)(CO)3* → Ru(tmm)(CO)2* + CO*", "rev-vdW-DF2": [-0.79, 0.26, 9.1, 9.7, 10.1], "r²SCAN+rVV10": [-0.8, 0.28, 8.9, 9.4, 9.9], "optB88-vdW": [-0.86, 0.24, 9.4, 9.9, 10.2], "RPBE": [-0.97, 0.3, 8.7, 9.3, 9.8], "bonds_at_the_saddle": "Ru–C 2.22 Å", "log10_prefactor": 11.9}, {"step": "Ru(tmm)(CO)3* → Ru(CO)3* + tmm*", "note": "Its top is the highest of several saddles.", "rev-vdW-DF2": [-1.14, 0.41, 8.4, 9.1, 9.6], "r²SCAN+rVV10": [-1.18, 0.39, 8.6, 9.3, 9.7], "optB88-vdW": [-1.15, 0.49, 7.6, 8.4, 9.0], "RPBE": [-1.01, 0.68, 5.6, 6.8, 7.6], "bonds_at_the_saddle": "Ru–C 2.17 Å", "log10_prefactor": 12.7}, {"step": "Ru(tmm)(CO)3* → Ru(tmm)(CO)3(g)", "rev-vdW-DF2": [3.4, 3.4, -18.3, -12.0, -7.5], "r²SCAN+rVV10": [4.0, 4.0, -24.7, -17.2, -12.0], "optB88-vdW": [3.22, 3.22, -16.4, -10.3, -6.1], "RPBE": [1.07, 1.07, 6.5, 8.5, 9.9], "log10_prefactor": 17.9}], "NH3*": [{"step": "NH3* → NH3(g)", "rev-vdW-DF2": [1.19, 1.19, 3.7, 5.6, 7.0], "r²SCAN+rVV10": [1.3, 1.3, 2.4, 4.6, 6.1], "optB88-vdW": [1.17, 1.17, 3.9, 5.8, 7.2], "RPBE": [0.64, 0.64, 9.5, 10.4, 11.1], "log10_prefactor": 16.1}, {"step": "NH3* + O* → NH2* + OH*", "rev-vdW-DF2": [0.55, 1.15, 1.0, 3.0, 4.4], "r²SCAN+rVV10": [0.57, 1.22, 0.3, 2.4, 3.9], "optB88-vdW": [0.58, 1.14, 1.1, 3.1, 4.5], "RPBE": [0.66, 1.13, 1.2, 3.2, 4.6], "bonds_at_the_saddle": "N–H 2.07 Å, H–O 0.99 Å", "log10_prefactor": 13.1}, {"step": "NH3* → NH2* + H*", "rev-vdW-DF2": [-0.18, 1.21, 1.0, 3.0, 4.4], "r²SCAN+rVV10": [-0.24, 1.24, 0.7, 2.8, 4.2], "optB88-vdW": [-0.12, 1.27, 0.4, 2.5, 3.9], "RPBE": [-0.01, 1.36, -0.6, 1.7, 3.2], "bonds_at_the_saddle": "N–H 1.42 Å", "log10_prefactor": 13.7}], "tmm*": [{"step": "tmm* → CH2C(CH)CH2* + H*", "rev-vdW-DF2": [0.2, 0.77, 6.4, 7.6, 8.4], "r²SCAN+rVV10": [0.14, 0.75, 6.6, 7.7, 8.5], "optB88-vdW": [0.34, 0.91, 5.0, 6.4, 7.4], "RPBE": [0.33, 0.88, 5.2, 6.6, 7.6], "bonds_at_the_saddle": "C–H 1.60 Å", "log10_prefactor": 14.4}], "CO*": [{"step": "CO* → CO(g)", "values": "as above"}, {"step": "CO* → C* + O*", "rev-vdW-DF2": [-0.25, 2.03, -8.7, -5.1, -2.5], "r²SCAN+rVV10": [-0.44, 2.07, -9.1, -5.4, -2.8], "optB88-vdW": [-0.18, 2.13, -9.8, -5.9, -3.2], "RPBE": [0.21, 2.42, -12.9, -8.5, -5.4], "bonds_at_the_saddle": "C–O 1.77 Å", "log10_prefactor": 12.8}]}, "the_precursor_alone": {"about": "One dose and purge of the precursor on the clean face at 400 °C, in rev-vdW-DF2's simulation.", "gases_given_off_less_taken_up_per_nm2": {"CO(g)": 13, "H2(g)": 10, "Ru(tmm)(CO)3(g)": -4.3, "C2H2(g)": 2.2, "CH3CCH(g)": 0.023}, "left_on_each_nm2": {"C2*": 5.3, "CHC*": 0.43, "CH2CC*": 0.36, "CH*": 0.33, "C*": 0.052}, "one_of_its_routes": "Ru(tmm)(CO)3(g) → Ru(s) + C2H2(g) + 3 CO(g) + 2 H2(g) + C2*", "steps": [{"step": "Ru(tmm)(CO)3(g) → Ru(tmm)(CO)3*", "values": "as above"}, {"step": "Ru(tmm)(CO)3* → Ru(CH2C(CH)CH2)(CO)3* + H*", "values": "as above"}, {"step": "Ru(CH2C(CH)CH2)(CO)3* → Ru(CO)3* + CH2C(CH)CH2*", "values": "as above"}, {"step": "Ru(CO)3* → Ru(CO)2* + CO*", "values": "as above"}, {"step": "CH2C(CH)CH2* → CH2C(C)CH2* + H*", "values": "as above"}, {"step": "CH2C(C)CH2* → CH2C(C)CH* + H*", "values": "as above"}, {"step": "CH2C(C)CH* → CH2CC* + CH*", "values": "as above"}, {"step": "Ru(CO)2* → Ru(CO)* + CO*", "values": "as above"}, {"step": "CH2CC* → CH2C* + C*", "values": "as above"}, {"step": "Ru(CO)* → Ru* + CO*", "values": "as above"}, {"step": "CH2C* → CHC* + H*", "values": "as above"}, {"step": "CHC* → C2* + H*", "rev-vdW-DF2": [0.48, 1.31, 0.7, 2.9, 4.5], "r²SCAN+rVV10": [0.42, 1.31, 0.7, 2.9, 4.5], "optB88-vdW": [0.52, 1.35, 0.3, 2.6, 4.2], "RPBE": [0.55, 1.37, 0.0, 2.4, 4.0], "bonds_at_the_saddle": "C–H 1.60 Å", "log10_prefactor": 14.4}, {"step": "CO* → CO(g)", "times": "3", "values": "as above"}, {"step": "C* + H* → CH*", "rev-vdW-DF2": [-0.05, 0.79, 4.9, 6.4, 7.5], "r²SCAN+rVV10": [0.04, 0.86, 4.2, 5.8, 7.0], "optB88-vdW": [-0.11, 0.79, 5.0, 6.4, 7.5], "RPBE": [-0.12, 0.78, 5.1, 6.6, 7.6], "bonds_at_the_saddle": "C–H 1.62 Å", "log10_prefactor": 13.4}, {"step": "2 CH* → C2H2*", "rev-vdW-DF2": [0.42, 1.22, -0.2, 2.1, 3.7], "r²SCAN+rVV10": [0.53, 1.34, -1.6, 1.0, 2.7], "optB88-vdW": [0.45, 1.23, -0.4, 2.0, 3.6], "RPBE": [0.38, 1.17, 0.3, 2.5, 4.1], "bonds_at_the_saddle": "C–C 2.09 Å", "log10_prefactor": 12.8}, {"step": "C2H2* → C2H2(g)", "rev-vdW-DF2": [3.22, 3.22, -17.1, -11.2, -7.1], "r²SCAN+rVV10": [3.5, 3.5, -20.1, -13.7, -9.2], "optB88-vdW": [3.0, 3.0, -14.8, -9.3, -5.5], "RPBE": [2.42, 2.42, -8.7, -4.2, -1.1], "log10_prefactor": 17.1}, {"step": "2 H* → H2*, with no saddle by assumption", "times": "2", "values": "as above"}, {"step": "H2* → H2(g)", "times": "2", "values": "as above"}, {"step": "Ru* → Ru(s)", "values": "as above"}]}, "by_thermodynamics": {"about": "Each reactant's most favourable overall reaction by itself or with the film, whatever its rate, among the calculated solids and this network's gases, by rev-vdW-DF2's free energy at 300 °C.", "Ru(tmm)(CO)3": {"reaction": "Ru(tmm)(CO)3(g) → Ru(s) + 4 C(s) + 3/2 CO2(g) + 3/2 CH4(g)", "electronic energy, and free energy at 200, 300 and 400 °C with each gas at 1 bar, in eV": {"rev-vdW-DF2": [-3.36, -4.34, -4.53, -4.72], "r²SCAN+rVV10": [-3.42, -4.4, -4.59, -4.78], "optB88-vdW": [-3.28, -4.26, -4.45, -4.64], "RPBE": [-2.65, -3.63, -3.83, -4.01]}, "agreement": "The functionals agree on the sign at 300 °C, where they differ by up to 0.76 eV, or 17% of its mean size."}, "NH3": {"reaction": "NH3(g) → 3/2 H2(g) + 1/2 N2(g)", "electronic energy, and free energy at 200, 300 and 400 °C with each gas at 1 bar, in eV": {"rev-vdW-DF2": [0.84, -0.01, -0.12, -0.24], "r²SCAN+rVV10": [0.99, 0.14, 0.03, -0.09], "optB88-vdW": [0.77, -0.08, -0.19, -0.31], "RPBE": [0.8, -0.05, -0.16, -0.28]}, "agreement": "The functionals disagree on the sign at 300 °C, where they differ by up to 0.22 eV, or 176% of its mean size."}}, "decomposition_in_the_gas": {"method": "Single points in Gaussian bases in our DFT code, on PBE0-D3(BJ) structures, for the single steps that a search with the learned potential OrbMol-v2 found likeliest. Saddles have transition-state theory's rates, and bonds that break without one a ceiling, from rejoining at every collision. The rates are for 10 Pa of the vapour in 100 Pa of N2, and are forward ones alone, so less is lost where the products rejoin. Surfaces, chains and routes of several steps aren't counted, and can be far faster. Against 5 measured rates of silanes' and aluminium alkyls' eliminations at high pressure, the rates were off by a mean factor of 18.1 in ωB97M-V, 19.8 in PBE0-D3(BJ) and 86.0 in r²SCAN-D4. As free-energy barriers, in ωB97M-V, 8 differences between them of over 0.2 eV (0.68 on average) were 29% off, and 100% had the right sign. So ωB97M-V missed our pass mark (tenfold, with differences under 50% off and 85% right in sign). No transition metal's rate was checked, nor the slowing at low pressure. These rates aren't in the simulation.", "Ru(tmm)(CO)3": {"fastest_at_400_°C": "Ru(tmm)(CO)3 → Ru(tmm)(CO)2 + CO", "log10 of a ceiling on the calculated channels' forward rate per second at 200, 300 and 400 °C": {"ωB97M-V": [-0.9, 2.5, 4.6], "PBE0-D3(BJ)": [-3.2, 0.6, 3.2], "r²SCAN-D4": [-3.7, 0.2, 2.9], "ωB97M(2)": [-2.6, 1.1, 3.6], "CCSD(T)": [-1.5, 2.0, 4.3]}}, "NH3": {"fastest_at_400_°C": "NH3 → NH2 + H", "log10 of a ceiling on the calculated channels' forward rate per second at 200, 300 and 400 °C": {"ωB97M-V": [-38.2, -29.6, -23.6], "PBE0-D3(BJ)": [-36.8, -28.6, -22.7], "r²SCAN-D4": [-36.3, -28.1, -22.3], "ωB97M(2)": [-38.4, -29.8, -23.8], "CCSD(T)": [-37.9, -29.4, -23.5]}}}}, "simulated_growth": {"about": "Simulated every 25 °C. Growth is the metal's atoms a nm² in the last cycle, and counts from 0.15. It's unlimited, as in chemical vapour deposition, if it's over 30 or if a dose of the precursor by itself still deposits over a quarter as much after 200 to 1,900 s of it, on the shared steps, which lack any traps or routes that this cycle's add. That deposit may then still be changing, by tenfold or more. What one reactant deposits otherwise is named at about that share, and etching is a net loss of the metal. Such rates assume an endless supply of gas. Self-limited growth needn't be saturated, since the cycle may clear the residues that stop a reactant by itself. A window is where growth is self-limited, the metal's share of the deposit is within 9 at.% of the film's, the precursor doesn't go on depositing with its residues, and no foreign solid is named. One is named only if it's favoured at the end of every dose (in unlimited growth, of the precursor's), among the elements and the incomplete set of compounds, nearly all binary, that were calculated. The face also has to hold over one atom a nm² of each of its foreign elements, even if only in whole ligands, so a solid may be favoured within a window too. Of several, the one that gains most for each of its atoms is named, though another may be more stable. Wherever growth passed those tests as self-limited, up to five cycles were also run with the precursor's dose 100 times as long, and likewise with that of any co-reactant with Al or Zn. The precursor's part of a deposit is its metal, and that co-reactant's is all the rest. Unless that part was then under 4.5 atoms a nm², or under 7.5 times the usual growth, whole runs followed with the dose 10 and 100 times as long, and one that swings gives its mean. A rise from one length to the next is steep if each usual dose's length adds over 0.15 atoms a nm², and over a quarter of the usual growth. Growth doesn't count as self-limited where that part passes 45 atoms a nm² (80 for the precursor on a metal, with a co-reactant of Si or B, or with one of Al or Zn where the precursor alone deposits under 0.15) with or after a steep rise, even if it then levels off. Where the hundredfold dose gave under 45, but over 13.5 and over 22.5 times the usual growth, a dose 1,000 times as long was run too, which counts only if its own rise is steep. All those runs start from the clean face, which a longer dose can poison sooner, so a rise can be missed. The amounts are given up to 400 °C, and not for the further runs. All four functionals put every checked deposition from a halide, a carbonyl or RuO4 too far uphill, by about half of its enthalpy's mean size, so a lack of growth, or etching, may be false even where they agree.", "doubt": "The precursor's carbon has no sink in the model's main runs, so any that stays shuts the face, and limits the growth by assumption. A lack of deposition by the precursor alone, or a window's upper end, is therefore no sign that it's stable. In the other limit, if its carbon can also become graphite with no barrier, which may be too easy, the precursor alone first goes on depositing at 300 °C in rev-vdW-DF2. Only bare C atoms and chains become graphite, so any other fragments can jam the face, and delay that by over 100 K.", "rev-vdW-DF2": {"outcomes": {"50 to 300 °C": "no growth of Ru, with solid C favoured", "325 °C": "self-limited growth, with solid C favoured", "350 °C": "self-limited growth, with solid C favoured; the precursor by itself deposits more if its residues can form RuC (which is unstable to its elements at 300 °C, and so stands for an impure film)", "375 °C": "self-limited growth, with solid C favoured", "400 to 425 °C": "self-limited growth; the precursor by itself deposits more if its residues can form RuC (which is unstable to its elements at 300 °C, and so stands for an impure film)", "450 °C": "growth; the deposit rises steeply with a longer dose of Ru(tmm)(CO)3, to several layers; the precursor by itself deposits more if its residues can form RuC (which is unstable to its elements at 300 °C, and so stands for an impure film)", "475 to 650 °C": "unlimited growth, with solid C favoured; the precursor by itself deposits more if its residues can form RuC (which is unstable to its elements at 300 °C, and so stands for an impure film)"}, "°C": [100, 150, 200, 250, 300, 350, 400], "Ru in a cycle": [0, 0, 0, 0, 0.068, 1.0, 4.4], "Ru from the precursor alone, with no sink for its carbon": [0, 0, 0, 0, 0.01, 0.12, 0.43], "the same if its residues can form solids": [0, 0, 0.0057, 0, 0.0053, 0.26, 1.4], "Ru from the precursor alone, if its residues can form solids, and its carbon graphite, with no barrier": [0.018, 0, 0, 0, 5.3, 5.5, 9.0], "atoms a nm² in a cycle with longer doses of Ru(tmm)(CO)3": {"350 °C": {"times as long": [1, 10, 100], "Ru": [1.0, 1.8, 8.6]}, "375 °C": {"times as long": [1, 10, 100], "Ru": [3.0, 5.3, 25]}, "400 °C": {"times as long": [1, 10, 100], "Ru": [4.4, 9.8, 58]}}, "C left in broken ligands by its first dose": [8.2, 15, 16, 15, 15, 14, 13], "at_300_°C_where_the_cycles_give_no_growth": {"left_on_each_nm2": {"N*": 7.7, "CH2CC*": 2.9, "C2*": 1.6, "CH*": 0.88}, "most_limiting_step": "C2H2* → C2H2(g), in the dose and purge of Ru(tmm)(CO)3. Its barrier on the bare face is 3.22 eV. Made ten times faster both ways, it raises the growth a few cycles later from 0.068 to 0.19, the most of 23 tried that pile up no residue. Over the last 20 of 200 more cycles the mean growth is 0.17 with that haste, and 0.068 without."}}, "r²SCAN+rVV10": {"outcomes": {"50 to 350 °C": "no growth of Ru, with solid C favoured", "375 to 400 °C": "self-limited growth, with solid C favoured; the precursor by itself deposits more if its residues can form RuC (which is unstable to its elements at 300 °C, and so stands for an impure film)", "425 to 450 °C": "self-limited growth; the precursor by itself deposits more if its residues can form RuC (which is unstable to its elements at 300 °C, and so stands for an impure film)", "475 °C": "growth; the deposit rises steeply with a longer dose of Ru(tmm)(CO)3, to several layers; the precursor by itself deposits more if its residues can form RuC (which is unstable to its elements at 300 °C, and so stands for an impure film)", "500 to 650 °C": "unlimited growth, with solid C favoured; the precursor by itself deposits more if its residues can form RuC (which is unstable to its elements at 300 °C, and so stands for an impure film)"}, "°C": [100, 150, 200, 250, 300, 350, 400], "Ru in a cycle": [0, 0, 0, 0, 0.012, 0.15, 1.9], "Ru from the precursor alone, with no sink for its carbon": [0.014, 0, 0, 0, 0, 0.042, 0.21], "the same if its residues can form solids": [0.014, 0, 0, 0, 0, 0.067, 0.51], "Ru from the precursor alone, if its residues can form solids, and its carbon graphite, with no barrier": [0.015, 0, 0, 0, 0.0056, 5.4, 6.0], "atoms a nm² in a cycle with longer doses of Ru(tmm)(CO)3": {"375 °C": {"times as long": [1, 10, 100], "Ru": [0.47, 1.2, 6.6]}, "400 °C": {"times as long": [1, 10, 100], "Ru": [1.9, 3.6, 19]}}, "C left in broken ligands by its first dose": [7.9, 11, 16, 16, 15, 15, 14], "at_350_°C_where_the_cycles_give_no_growth": {"left_on_each_nm2": {"N*": 7.8, "C2*": 2.7, "CH2CC*": 2.1, "CH*": 0.79}, "most_limiting_step": "C2H2* → C2H2(g), in the dose and purge of Ru(tmm)(CO)3. Its barrier on the bare face is 3.50 eV. Made ten times faster both ways, it raises the growth a few cycles later from 0.15 to 0.51, the most of 23 tried that pile up no residue. Over the last 20 of 200 more cycles the mean growth is 0.5 with that haste, and 0.15 without."}}, "optB88-vdW": {"outcomes": {"50 to 275 °C": "no growth of Ru, with solid C favoured", "300 °C": "self-limited growth, with solid C favoured", "325 to 350 °C": "unlimited growth, with solid C favoured", "375 to 650 °C": "unlimited growth, with solid C favoured; the precursor by itself deposits more if its residues can form RuC (which is unstable to its elements at 300 °C, and so stands for an impure film)"}, "°C": [100, 150, 200, 250, 300, 350, 400], "Ru in a cycle": [0, 0, 0, 0, 0.2, 3.1, 6.6], "Ru from the precursor alone, with no sink for its carbon": [0, 0, 0, 0.0052, 0.024, 0.96, 3.9], "the same if its residues can form solids": [0, 0, 0.006, 0, 0.047, 1.1, 6.3], "Ru from the precursor alone, if its residues can form solids, and its carbon graphite, with no barrier": [0, 0, 0, 0, 5.2, 5.5, 10], "still_changing_in_the_last_cycle": "75 °C", "C left in broken ligands by its first dose": [8.3, 16, 15, 15, 15, 14, 12], "at_275_°C_where_the_cycles_give_no_growth": {"left_on_each_nm2": {"N*": 7.8, "CH2CC*": 4.4, "C2*": 0.41, "CH*": 0.27}, "most_limiting_step": "CH2CC* → CH2C* + C*, in the dose and purge of NH3. Its barrier on the bare face is 1.03 eV. Made ten times faster both ways, it raises the growth a few cycles later from 0.033 to 0.11, the most of 20 tried that pile up no residue. Over the last 20 of 200 more cycles the mean growth is 0.12 with that haste, and 0.033 without."}}, "RPBE": {"outcomes": {"50 to 500 °C": "no growth of Ru, with solid C favoured", "525 to 600 °C": "self-limited growth, with solid C favoured", "625 to 650 °C": "self-limited growth"}, "°C": [100, 150, 200, 250, 300, 350, 400], "Ru in a cycle": [0, 0, 0, 0, 0, 0, 0.017], "Ru from the precursor alone, with no sink for its carbon": [0, 0, 0, 0, 0, 0, 0], "Ru from the precursor alone, if its residues can form solids, and its carbon graphite, with no barrier": [0, 0, 5.4, 58, 910, 3600, 4700], "C left in broken ligands by its first dose": [5.5, 9.5, 9.1, 7.7, 5.0, 4.2, 4.2], "at_400_°C_where_the_cycles_give_no_growth": {"left_on_each_nm2": {"C*": 3.8, "N*": 2.6, "C2*": 0.26}, "most_limiting_step": "NH3* → NH2* + H*, in the dose and purge of NH3. Its barrier on the bare face is 1.36 eV. Made ten times faster both ways, it raises the growth a few cycles later from 0.017 to 0.062, the most of 24 tried that pile up no residue. Over the last 20 of 200 more cycles the mean growth is 0.066 with that haste, and 0.017 without."}}, "rev-vdW-DF2, if every adsorbate crowds every other": {"50 to 300 °C": "no growth of Ru, with solid C favoured", "325 to 650 °C": "unlimited growth, with solid C favoured; the precursor by itself deposits more if its residues can form RuC (which is unstable to its elements at 300 °C, and so stands for an impure film)"}}, "one_simulated_cycle": {"about": "Cycle 10 of rev-vdW-DF2's simulation at 375 °C, on each nm². Only the largest amounts are given.", "doses": [{"dose": "Ru(tmm)(CO)3", "gases_given_off_less_taken_up": {"CO(g)": 9.1, "H2(g)": 5.0, "Ru(tmm)(CO)3(g)": -3.0, "C2H2(g)": 1.5, "HCN(g)": 0.93, "CH3CCH(g)": 0.01}, "left_after_its_purge": {"N*": 4.8, "C2*": 3.7, "CH2CC*": 1.5, "CHC*": 0.55, "CH*": 0.52}}, {"dose": "NH3", "gases_given_off_less_taken_up": {"H2(g)": 11, "NH3(g)": -8.8, "HCN(g)": 7.8, "C2H2(g)": 0.14, "N2(g)": 0.029}, "left_after_its_purge": {"N*": 4.8, "C*": 2.7, "C2*": 0.98, "CN*": 0.92}}]}, "simulated_window_up_to_400_°C": {"rev-vdW-DF2": "none", "r²SCAN+rVV10": "none", "optB88-vdW": "none", "RPBE": "none", "agreement": "No functional has one.", "rev-vdW-DF2, if every adsorbate crowds every other": "none", "self-limited growth, without the window's other conditions": {"rev-vdW-DF2": "325 to 400 °C", "r²SCAN+rVV10": "375 to 400 °C", "optB88-vdW": "300 °C", "RPBE": "none"}}}